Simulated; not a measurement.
{"formula": "HgS", "space_group": "F-43m", "property": "Seebeck coefficient against doping and temperature", "of": {"carriers": "holes"}, "method": {"name": "Boltzmann equation at a constant relaxation time, on r²SCAN's bands with spin–orbit coupling and without rVV10", "program": "The DFT code and BoltzTraP2 26.3.1", "known_error": "In our tests on six undoped semimetals at 300 K, it had the wrong sign in four, and missed the measured coefficients by 9 to 177 μV/K. In later tests with the DFT code on ScAs and WSi₂, whose bands overlap by over 1 eV, it had the right signs, and missed their small coefficients by up to 7 μV/K. In our tests on 18 doped crystals with gaps under 1 eV in r²SCAN, it missed 76 measured coefficients by 24 μV/K in the median, and nine in ten by under 100."}, "notes": ["BoltzTraP2 interpolated the bands from 131 k-points that symmetry leaves distinct, and misses further points near the edges by about 3 meV.", "The undoped values hang on the gap, and the coefficient above all on the assumption that electrons and holes have the same relaxation time.", "Each mass is that of one parabolic band with as many holes and the same conductivity or Seebeck coefficient. Those are of the holes alone, and count the undoped crystal's own among them.", "While one sign of carrier conducts, the coefficient depends on how the relaxation time changes with energy, and not on its length. The second set of values has scattering in proportion to the density of states, which in doped crystals missed measurements by more, nearly always falling short, and sometimes had the wrong sign.", "Doping only moves the Fermi level in the static crystal's bands, which is crude at 10²¹ per cm³. Phonon drag and polarons are left out, and whether the crystal can be so doped or so heated isn't calculated.", "The remaining notes are on the crystal's structure and ground state.", "A real form can lie above another if it is made at high pressure or temperature. DFT can also misrank two forms, as r²SCAN puts rutile above anatase, and hcp Co above bcc."], "caution": "Some of these results are doubtful; see the notes after them.", "structure": {"cell": {"a": 5.895}, "sites": [["Hg", "4a", 0, 0, 0], ["S", "4c", 0.25, 0.25, 0.25]], "relaxed_in": "r²SCAN+rVV10", "starting_structure": "a measured one from the Crystallography Open Database"}, "values": {"net_doping_per_cm3": [1e+18, 1e+19, 1e+20, 1e+21], "seebeck_coefficient_microvolt_per_K": {"300 K": [-53, 170, 170, 52], "600 K": [-43, 25, 223, 99], "900 K": [-34, -2, 203, 136]}, "seebeck_coefficient_with_scattering_by_density_of_states_microvolt_per_K": {"300 K": [-112, -181, -13, 32], "600 K": [-64, -88, -157, 50], "900 K": [-49, -60, -119, 16]}, "conductivity_over_relaxation_time_1e18_per_ohm_m_s": {"300 K": [0.55, 0.55, 3.6, 35], "600 K": [1.9, 1.6, 3.9, 35], "900 K": [3.5, 3.3, 4.6, 34]}, "undoped_seebeck_coefficient_microvolt_per_K": {"300 K": -75, "600 K": -49, "900 K": -37}, "undoped_seebeck_coefficient_with_scattering_by_density_of_states_microvolt_per_K": {"300 K": -98, "600 K": -61, "900 K": -48}, "undoped_conductivity_over_relaxation_time_1e18_per_ohm_m_s": {"300 K": 0.62, "600 K": 1.9, "900 K": 3.5}, "undoped_carriers_of_each_sign_per_cm3": {"300 K": 1.6e+18, "600 K": 6.5e+18, "900 K": 1.5e+19}, "fermi_level_below_the_valence_band_top_eV": {"300 K": [-0.07, -0.03, 0.04, 0.22], "600 K": [-0.15, -0.11, 0.0, 0.21], "900 K": [-0.21, -0.19, -0.06, 0.19]}, "conductivity_mass_in_electron_masses": {"300 K": [0.75, 0.76, 0.79, 0.8], "600 K": [0.78, 0.78, 0.79, 0.81], "900 K": [0.8, 0.8, 0.8, 0.82]}, "seebeck_mass_in_electron_masses": {"300 K": [1.4, 1.4, 1.6, 1.7], "600 K": [1.6, 1.6, 1.7, 1.8], "900 K": [1.7, 1.7, 1.7, 1.8]}, "highest_power_factor_over_relaxation_time_1e10_W_per_m_K2_s": {"300 K": 12, "600 K": 34, "900 K": 63}, "doping_at_that_power_factor_per_cm3": {"300 K": 3e+20, "600 K": 7e+20, "900 K": 1e+21}, "seebeck_coefficient_at_that_power_factor_microvolt_per_K": {"300 K": 113, "600 K": 122, "900 K": 136}, "gap_of_these_bands_eV": 0.03}, "ground_state": {"method": "r²SCAN+rVV10", "program": "dft", "energy_above_hull_meV_per_atom": 42, "magnetic_order": "none"}, "notes_on_the_results": {"notes": ["The undoped crystal's own electrons and holes change the coefficient by 10 μV/K or more up to 10¹⁹ per cm³ at 300 K, up to 10²⁰ at 600 K and up to 10²⁰ at 900 K, and the second set's often at heavier doping and lower temperature too. Those values, of which some even have their sign reversed, hang on the gap, and on giving electrons and holes the same relaxation time. r²SCAN usually makes a gap too narrow. HSE06 gives these bands a gap of 0.37 eV.", "The bands have a gap of 0.03 eV, against a gap or overlap of under 0.05 eV without spin–orbit coupling. A narrow gap or an overlap can change much with the method, and these results with it.", "Within 0.3 eV of their top, the valence bands have maxima at a point near k = (0.04, 0.04, 0.01) (one valley, with one spin), at Γ (one valley, 0.07 eV lower) and at Γ (one valley, 0.24 eV lower). Here k is in the reciprocal axes of the conventional cell. Valleys with a barrier of under 15 meV between them count as one. Where the coupling parts the spins, a valley that is named for a point may lie beside it.", "If the real crystal has a gap, even HSE06 may leave it too narrow or closed, since the structure was relaxed without one, which can move the bonds that set it.", "The highest power factor is sought among the dopings of 10¹⁷ to 10²¹ per cm³ that give the coefficient the carriers' own sign, and leave the Fermi level within 0.5 eV of the gap. At 900 K it is still rising at one of those limits.", "The remaining notes are on the crystal's structure and ground state.", "The crystal lies 42 meV per atom above another structure of this formula, a measured one (COD 9012082) in space group P3_221.", "The ground state's bands, in r²SCAN+rVV10, touch or overlap only slightly, and that functional can close a real gap."]}, "run_times": {"this_property": ["r²SCAN single point, 2 runs (2 atoms): 3 s (6×6×6 k-mesh) and 6 s (16×16×16 k-mesh) on 4 vCPUs (AMD EPYC).", "r²SCAN single point with band energies, 3 runs (2 atoms, 1,024 k-points): from 3 s (bands at 2 k-points) to 8 s (bands at 413 k-points) on 4 vCPUs (AMD EPYC), summing to 17 s.", "r²SCAN+SOC single point with band energies, 4 runs (2 atoms, 1,024 k-points): from 7 s (bands at 35 k-points) to 7 s (bands at 10 k-points) on 4 vCPUs (AMD EPYC), summing to 28 s.", "BoltzTraP2, band interpolation and Boltzmann transport (2 atoms, 8 bands, 131 irreducible k-points): 19 s on 4 vCPUs (AMD EPYC).", "BoltzTraP2, band interpolation and search for valleys (2 atoms, 8 bands, 131 irreducible k-points): 29 s on 4 vCPUs (AMD EPYC).", "Together these used 6.8 vCPU-minutes."]}}